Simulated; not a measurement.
{"formula": "C6H18Cl4P2Re", "space_group": "P2_1/c", "property": "orbital make-up of the electronic states", "method": {"name": "r²SCAN+rVV10, with Löwdin's projections of the states", "program": "our DFT code", "known_error": "In our tests on 61 crystals, our DFT code and VASP agreed within 0.05 eV on a centre and 1 point on a share nine times in ten, but another choice of orbitals often changes a share by 10 to 60% of itself, and typically moves a centre by 0.1 eV, or by 0.3 for an early metal's d and 0.7 for a metal's p."}, "notes": ["Our DFT code projects the states on free atoms' orbitals, made orthogonal by Löwdin's method, and our own script averages over energy, so counts and shares are approximate.", "A shell's centre is the mean energy of the middle 80% of its filled states, over all its element's atoms, and its marks are the means around their 10% and 90% points. Its count includes its share of the bonds, so a formally empty shell has one too.", "Energies are from the valence-band top, and states are counted down to −12 eV, or −17 for C 2p, P 3p and Cl 3p. A shell may have gaps between its marks, so its centre is a mean and needn't be a level. Weight in a distant band can pull a mark far out, and the centre too.", "The shares of the highest filled and the lowest empty state are means over any states that are degenerate with them. Those within 0.3 eV can differ, since a flatter band nearby can outweigh that state.", "The rest of the states lies in shells that aren't named, such as most elements' outer s, or in no orbital, as between the atoms. Most metals' empty p shells aren't projected on, so their neighbours' counts and shares take in part of that weight.", "These states are calculated without spin–orbit coupling, which would split Re 5d.", "The remaining notes are on the crystal's structure and ground state.", "Without a U, the gap in r²SCAN+rVV10 of a compound with moments on an open d shell can be several times too narrow.", "With spin–orbit coupling a gap in r²SCAN+rVV10 is usually too narrow, so it needn't be nearer the real one than the gap without.", "The magnetic orders were compared without spin–orbit coupling, which is strong on Re, and can change which is lowest.", "r²SCAN+rVV10 can choose the wrong magnetic order, or give one to a crystal that really has none."], "caution": "The crystal's structure or ground state is in some doubt; see the notes after the results.", "values": {"filled_shells": {"Re 5d": {"electrons_per_atom": 5.2, "centre_eV": -2.9, "lower_mark_eV": -5.1, "upper_mark_eV": -0.2}, "C 2p": {"electrons_per_atom": 3.6, "centre_eV": -5.1, "lower_mark_eV": null, "upper_mark_eV": -3.3}, "P 3p": {"electrons_per_atom": 2.9, "centre_eV": null, "lower_mark_eV": null, "upper_mark_eV": -1.0}, "H 1s": {"electrons_per_atom": 0.6, "centre_eV": -5.24, "lower_mark_eV": -7.1, "upper_mark_eV": -3.5}, "Cl 3p": {"electrons_per_atom": 5.4, "centre_eV": -2.82, "lower_mark_eV": -4.8, "upper_mark_eV": -1.2}}, "shares_within_0.3_eV_of_the_valence_band_top_percent": {"Re 5d": 55, "Cl 3p": 41, "C 2p": 1, "the rest": 2}, "shares_within_0.3_eV_of_the_conduction_band_bottom_percent": {"Re 5d": 72, "Cl 3p": 20, "C 2p": 3, "P 3p": 1, "the rest": 3}, "shares_of_the_highest_filled_state_percent": {"Re 5d": 55, "Cl 3p": 43, "C 2p": 1, "the rest": 2}, "shares_of_the_lowest_empty_state_percent": {"Re 5d": 71, "Cl 3p": 20, "C 2p": 4, "P 3p": 1, "H 1s": 1, "the rest": 4}, "other_spins_edge_below_the_valence_band_top_eV": 0.76, "other_spins_edge_above_the_conduction_band_bottom_eV": 1.99, "top_and_bottom_have_opposite_spins": true}, "structure": {"cell": {"a": 6.497, "b": 8.425, "c": 13.117, "beta": 100.37}, "sites": [["Re", "2a", 0, 0, 0], ["C", "4e", 0.0027, 0.1284, 0.6344], ["C", "4e", 0.325, 0.1601, 0.2323], ["C", "4e", 0.3697, 0.1721, 0.5448], ["P", "4e", 0.1838, 0.2211, 0.1067], ["H", "4e", 0.095, 0.5922, 0.9384], ["H", "4e", 0.096, 0.6777, 0.8145], ["H", "4e", 0.089, 0.0267, 0.672], ["H", "4e", 0.2139, 0.1056, 0.2749], ["H", "4e", 0.2913, 0.1344, 0.4681], ["H", "4e", 0.3984, 0.2619, 0.2757], ["H", "4e", 0.4275, 0.0681, 0.5911], ["H", "4e", 0.4434, 0.073, 0.2217], ["H", "4e", 0.4992, 0.2499, 0.5357], ["Cl", "4e", 0.1855, 0.6951, 0.6072], ["Cl", "4e", 0.2514, 0.5044, 0.393]], "relaxed_in": "r²SCAN+rVV10", "starting_structure": "a measured one from the Crystallography Open Database"}, "ground_state": {"method": "r²SCAN+rVV10", "program": "our DFT code", "energy_above_hull_meV_per_atom": 3, "magnetic_order": "ferromagnetic", "kind_of_order_is_decided_in_this_method": false}, "notes_on_the_results": {"notes": ["Part of P 3p lies far down, among the s bands, which pull its lower mark down to −12.4 eV, and can pull its centre too, which comes out at −4.90 eV, so neither is given as a value.", "Part of C 2p lies far down, among the s bands, which pull its lower mark down to −7.2 eV, so that isn't given as a value.", "The remaining notes are on the crystal's structure and ground state.", "The magnetic order is undecided, since the lowest states are too close to rank with confidence.", "The gap depends on the order: in r²SCAN+rVV10 and on the same k-points, another state, with opposed spins and no net moment, has a gap that is 0.06 eV wider."]}, "run_times": {"this_property": ["Our DFT code, r²SCAN+rVV10 single point with density of states (62 atoms, 36 k-points, 315-point k-mesh for the density of states, spin-polarised): 2.6 min on 16 vCPUs (AMD EPYC)."]}}